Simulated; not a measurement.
{"formula": "La4AlGe", "space_group": "F-43m", "property": "Bader charges", "method": {"name": "r²SCAN, with Bader's analysis of the density", "program": "our DFT code", "known_error": "In our tests on over 100 crystals, our DFT code's and VASP's mean charges of an element differed by 0.01 e in the median, and by about 0.3 e at most, in perchlorates, where our DFT code's match a calculation with all the electrons."}, "notes": ["Sites are numbered by element in the order of the structure's list, and are given only where an element's atoms differ by 0.05 e or more.", "A Bader charge is not an oxidation state: in a salt it's usually smaller, and in an alloy it also counts how the atoms share the space.", "Our own script averages the atoms' charges, and gives any maximum of the density on a bond between two like atoms of a non-metal or metalloid to those atoms.", "Electrons between the atoms, as in an electride, count as an atom's unless the density has a maximum there."], "caution": "The crystal's structure or ground state is in some doubt; see the notes after the results.", "structure": {"cell": {"a": 14.482}, "sites": [["La", "16e", 0.1088, 0.1088, 0.1088], ["La", "24f", 0.314, 0, 0], ["La", "24g", 0.5524, 0.25, 0.25], ["Al", "16e", 0.3247, 0.3247, 0.3247], ["Ge", "16e", 0.8935, 0.8935, 0.8935]], "relaxed_in": "r²SCAN", "starting_structure": "a calculated one from the Alexandria database"}, "values": {"mean_charges_e": {"La": 0.79, "Al": -1.22, "Ge": -1.9}, "charges_of_unlike_sites_e": {"La1": 1.07, "La2": 0.48, "La3": 0.92}, "mean_basin_volumes_Å3": {"La": 30.6, "Al": 32.5, "Ge": 34.2}, "electrons_outside_the_atoms_per_formula_unit": 0.06}, "ground_state": {"method": "r²SCAN", "program": "our DFT code", "energy_above_hull_meV_per_atom": 100, "magnetic_order": "ferromagnetic", "kind_of_order_is_decided_in_this_method": false}, "notes_on_the_results": {"notes": ["The density has maxima away from the nuclei, whose 0.06 electrons per formula unit belong to no atom.", "The remaining notes are on the crystal's structure and ground state.", "The magnetic order is undecided, since the lowest states are too close to rank with confidence. DFT often gives a metal weak moments that the real one lacks, so this one's may not be real."]}, "run_times": {"this_property": ["Our DFT code, r²SCAN single point with Bader charges (24 atoms, 128 k-points, spin-polarised): 2.4 min on 16 vCPUs (Intel Xeon)."]}}